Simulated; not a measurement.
{"formula": "Sc3ZnN", "space_group": "Cmcm", "property": "orbital make-up of the electronic states", "method": {"name": "r²SCAN, with Löwdin's projections of the states", "program": "our DFT code", "known_error": "In our tests on 61 crystals, our DFT code and VASP agreed within 0.05 eV on a centre and 1 point on a share nine times in ten, but another choice of orbitals often changes a share by 10 to 60% of itself, and typically moves a centre by 0.1 eV, or by 0.3 for an early metal's d and 0.7 for a metal's p."}, "notes": ["Our DFT code projects the states on free atoms' orbitals, made orthogonal by Löwdin's method, and our own script averages over energy, so counts and shares are approximate.", "A shell's centre is the mean energy of the middle 80% of its filled states, over all its element's atoms, and its marks are the means around their 10% and 90% points. Its count includes its share of the bonds, so a formally empty shell has one too.", "What a shell has below the lowest energy that is counted, as in the 2s bands of N, O and F, is left out, so its count can be short.", "In our tests against measurement (in arXiv:1505.05245 and arXiv:2007.11150), r²SCAN put the d states of Zn and Cd 1.6 to 3.2 eV too high.", "Energies are from the Fermi level, and states are counted down to −12 eV, or −17 for Zn 3d. A shell may have gaps between its marks, so its centre is a mean and needn't be a level. Weight in a distant band can pull a mark far out, and the centre too.", "Densities of states are of both spins, and are converged to about 5%, except beside narrow peaks and in dips. Those at the Fermi level are averaged over about 0.1 eV, so beside a steep edge they take in its tail.", "The rest of the states lies in shells that aren't named, such as most elements' outer s, or in no orbital, as between the atoms. Most metals' empty p shells aren't projected on, so their neighbours' counts and shares take in part of that weight.", "The d shell of Sc is wide enough to take in part of the neighbours' states, so its weight in the filled states and at the Fermi level can be too high.", "The remaining notes are on the crystal's structure and ground state.", "r²SCAN can give a metal moments that are too large, or that the real one lacks, and can choose the wrong order."], "caution": "The crystal's structure or ground state is in some doubt; see the notes after the results.", "structure": {"cell": {"a": 3.272, "b": 11.718, "c": 8.818}, "sites": [["Sc", "4c", 0, 0.0467, 0.25], ["Sc", "8f", 0, 0.376, 0.0488], ["Zn", "4c", 0, 0.7442, 0.25], ["N", "4a", 0, 0, 0]], "relaxed_in": "r²SCAN", "starting_structure": "a calculated one from the Alexandria database"}, "values": {"filled_shells": {"Sc 3d": {"electrons_per_atom": 1.8, "centre_eV": -1.76, "lower_mark_eV": -4.6, "upper_mark_eV": -0.2}, "Zn 3d": {"electrons_per_atom": 9.9, "centre_eV": -7.04, "lower_mark_eV": -7.1, "upper_mark_eV": -7.0}, "N 2p": {"electrons_per_atom": 4.3, "centre_eV": -4.04, "lower_mark_eV": -4.9, "upper_mark_eV": -3.0}}, "states_at_the_fermi_level_per_eV_per_atom": 0.63, "mean_states_per_eV_per_atom_in_ranges_from_the_fermi_level": {"−1.5 to 0 eV": 0.65, "−0.3 to 0 eV": 0.71, "0 to 0.3 eV": 0.69, "0 to 1.5 eV": 0.66}, "shares_at_the_fermi_level_percent": {"Sc 3d": 80, "N 2p": 1, "the rest": 19}, "states_at_the_fermi_level_per_eV_per_atom_of_its_element": {"Sc 3d": 0.84, "Zn 3d": 0.016, "N 2p": 0.04}}, "ground_state": {"method": "r²SCAN", "program": "our DFT code", "energy_above_hull_meV_per_atom": 102, "magnetic_order": "ferromagnetic", "kind_of_order_is_decided_in_this_method": false}, "notes_on_the_results": {"notes": ["Within 1.5 eV of the Fermi level the density of states, per eV and atom and averaged over about 0.1 eV, is highest (0.87) at −0.70 eV. Within 1.5 eV of the Fermi level it is lowest (0.52) at −1.35 eV.", "The remaining notes are on the crystal's structure and ground state.", "The crystal lies 102 meV per atom above another structure of this formula, one from OQMD in space group R-3c."]}, "run_times": {"this_property": ["Our DFT code, r²SCAN single point with density of states (10 atoms, 484 k-points, 3,528-point k-mesh for the density of states, spin-polarised): 88 s on 16 vCPUs (AMD EPYC)."]}}